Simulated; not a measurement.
{"formula": "Mg2B", "space_group": "R-3m", "property": "optical response and colour of a metal", "method": {"name": "r²SCAN", "program": "dft", "known_error": "In our tests on 21 metals, its reflectance near 633 nm missed the measured one by 4 percentage points in the median, but by 19 to 28 in copper, TiN and AuAl₂, and in an earlier test by 38 in VN."}, "notes": ["The spectrum is that of independent particles, without local fields or spin–orbit coupling. The free electrons' damping isn't calculated, but taken as 0.1 eV. The transitions between bands are smeared by 0.1 eV, and their lifetimes, which would smooth peaks and dips, are left out.", "A reflectance is a flat surface's at normal incidence, and the colour is that of its mirror reflection in daylight. They and ε are means over polarisations. The film is free-standing and has that mean ε, and the sunlight is AM1.5G. The sphere is far smaller than the wavelength, and a value for a range is a mean over photon energy.", "The lowest plasmon is taken as the first energy at which ε₁ rises through zero with an ε₂ under 2, or under 5 if that zero is sharp. The strongest peak of energy loss can lie far higher."], "structure": {"cell": {"a": 3.145, "c": 33.214}, "sites": [["Mg", "6c", 0, 0, 0.0494], ["Mg", "6c", 0, 0, 0.2054], ["B", "6c", 0, 0, 0.3329]], "relaxed_in": "r²SCAN", "starting_structure": "a calculated one from the Alexandria database"}, "values": {"unscreened_plasma_energy_of_free_electrons_eV": 5.98, "least_unscreened_plasma_energy_over_polarisations_eV": 5.23, "polarisation_of_plasmon_and_onset": "across c", "lowest_plasmon_eV": 5.19, "interband_onset_eV": null, "reflectance_percent": {"450 nm": 84, "550 nm": 84, "633 nm": 84, "650 nm": 83}, "permittivity_at_633_nm": {"ε1": -25, "ε2": 23}, "interband_ε2": {"0.5 eV": 141, "0.75 eV": 65, "1 eV": 33, "1.25 eV": 25, "1.5 eV": 19, "2 eV": 20, "3 eV": 4.3, "5 eV": 1.1}, "plasmonic_quality_−ε1/ε2_at_633_nm": 1.0, "colour_CIELAB": {"L*": 93, "a*": -1, "b*": 0, "C*": 1}, "sunlight_absorbed_by_an_opaque_piece_percent": 18, "daylight_through_a_10_nm_film_percent": 22, "width_of_hyperbolic_range_eV": 0.4, "absorption_of_a_small_sphere_in_water_um2_per_um3": {"400 to 700 nm": 10, "700 to 1350 nm": 2.6}, "mean_interband_ε2_from_800_to_2500_nm": 49}, "ground_state": {"method": "r²SCAN", "program": "dft", "energy_above_hull_meV_per_atom": 20, "magnetic_order": "none"}, "notes_on_the_results": {"notes": ["The free electrons' plasma energy is 5.98 eV (6.3 across c and 5.2 along c). The plasmon is given for light polarised across c, where the crystal conducts best. With the transitions between bands, the lowest plasmon lies at 5.19 eV, where that polarisation's ε₁ rises through zero and ε₂, with the free electrons' part, is 0.95. By axis, the lowest plasmons are: 5.19 eV across c and 6.62 eV (a zero at 1.44 eV is too damped) along c.", "Up to 8 eV, the mean ε₂ of the transitions between bands has local peaks of 29 at 1.8 eV and 6.1 at 6.8 eV. For light polarised across c, the ε₂ of the transitions between bands is already over 1 at 0.3 eV, the lowest energy that is looked at, so no onset is given. A clear window, in which it stays under 1 just above the plasmon, is looked for only where the plasmon lies under 5 eV.", "At 633 nm, depending on the polarisation, it reflects 87% across c and 77% along c, a contrast of 10 points.", "Between 0.5 and 5 eV, a small sphere of it in water absorbs with its most prominent peak at 4.01 eV, where its cross-section for each volume is 219 μm² per μm³ and ε is −3.3 + 1.4i for the polarisation that absorbs most. The sphere's plasmon needs ε₁ near −3.5 and a small ε₂.", "From 5.48 eV to 5.88 eV the crystal is hyperbolic: ε₁ is negative for one polarisation and positive for another, and in both larger in size than ε₂. The loss matters least at 5.68 eV, where ε is 2.2 + 1.1i across c and −2.4 + 0.86i along c. Its lower end is set by the positive ε₁, and just beyond it ε is 0.91 + 0.95i across c. Its upper end is set by the positive ε₁, and just beyond it ε is 2.9 + 3.0i across c."]}, "run_times": {"this_property": ["r²SCAN single point with independent-particle optics (6 atoms, 675 k-points, 30 empty bands, k·p interpolation between the k-points): 3.5 min on 4 vCPUs (AMD EPYC)."]}}